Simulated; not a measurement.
{"formula": "Ba2CaSe3", "space_group": "Fddd", "property": "band gap", "method": {"name": "HSE06, without phonons or spin–orbit coupling, but for the values that name the coupling", "program": "dft", "known_error": "In our tests on 150 semiconductors to which it gave 1 to 4 eV, HSE06 missed the measured gap by 0.3 eV on average, and was up to about 1 eV too narrow in ionic ones."}, "notes": ["The change that spin–orbit coupling makes to the gap is from HSE06 made self-consistent with it.", "In our tests on 16 gaps under 4 eV, HSE06 with the coupling was 0.2 eV narrower than measured on average, and it can be 1 eV narrower in an ionic crystal.", "Coordinates of k are in the reciprocal axes of the conventional cell."], "structure": {"origin_choice": 2, "cell": {"a": 9.023, "b": 12.786, "c": 27.056}, "sites": [["Ba", "16g", 0.125, 0.125, 0.0428], ["Ba", "16g", 0.125, 0.125, 0.3737], ["Ca", "16g", 0.125, 0.125, 0.5413], ["Se", "16e", 0.3957, 0.125, 0.125], ["Se", "32h", 0.115, 0.3658, 0.7123]], "relaxed_in": "r²SCAN+rVV10", "starting_structure": "a calculated one from the Alexandria database"}, "values": {"band_gap_eV": 2.74, "gap_type": "direct", "valence_top_at": "Γ", "conduction_bottom_at": "Γ", "least_direct_gap_eV": 2.74, "band_gap_with_spin_orbit_eV": 2.6, "least_direct_gap_with_spin_orbit_eV": 2.6}, "ground_state": {"method": "r²SCAN+rVV10", "program": "dft", "energy_above_hull_meV_per_atom": 45, "band_gap_eV": 2.24, "magnetic_order": "none"}, "notes_on_the_results": {"notes": ["The conduction bands are as low at the zone-boundary point k = (0, 1, 0), to within 0.01 eV."]}, "run_times": {"this_property": ["HSE06 single point with band energies (24 atoms, 15 k-points, bands at 4 k-points): 41 s on 32 vCPUs (Intel Xeon).", "HSE06 single point with band energies (24 atoms, 9 k-points, bands at 4 k-points): 68 s on 16 vCPUs (Intel Xeon).", "r²SCAN+SOC single point with band energies (24 atoms, 9 k-points, with a search for the band edges over many further k-points): 39 s on 16 vCPUs (Intel Xeon).", "HSE06+SOC single point with band energies (24 atoms, 9 k-points, bands at 1 k-point): 2.6 min on 32 vCPUs (Intel Xeon).", "r²SCAN single point (24 atoms, 15 k-points): 33 s on 4 vCPUs (Intel Xeon).", "r²SCAN single point (24 atoms, 48 k-points): 26 s on 16 vCPUs (Intel Xeon).", "r²SCAN single point with band energies (24 atoms, 15 k-points, bands at 33 k-points): 32 s on 16 vCPUs (Intel Xeon).", "r²SCAN single point with band energies (24 atoms, 15 k-points, bands at 8 k-points): 45 s on 4 vCPUs (Intel Xeon).", "Together these used 2.6 vCPU-hours."]}}